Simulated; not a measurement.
{"formula": "CrZrVO6", "space_group": "P4_2nm", "property": "magnetocrystalline anisotropy and orbital moments", "method": {"name": "r²SCAN with spin–orbit coupling, by second variation with a local stand-in for r²SCAN's exchange–correlation kernel in the spins' response", "program": "dft", "known_error": "Our tests hardly cover such a crystal, and so don't give its error."}, "notes": ["Orbital moments are means over a site's atoms, within atomic spheres, in second variation, and positive where parallel to the atom's spin.", "The finest k-mesh has 576 points, with 113 empty bands and a smearing of 0.05 eV.", "The anisotropy is for 0 K, and includes the dipolar energy. We haven't tested the orbital moments against measurements.", "An element's sites are numbered as they come in the structure.", "The remaining notes are on the crystal's structure and ground state.", "In our tests on oxides, the gap in r²SCAN with a U missed measured ones by 0.5 eV on average, and was about as often too wide as too narrow.", "r²SCAN+U can choose the wrong magnetic order, or give one to a crystal that really has none."], "caution": "Some of these results are doubtful; see the notes after them.", "values": {"anisotropy_constant_MJ_per_m3": -0.019, "anisotropy_energy_meV_per_magnetic_atom": -0.012, "easy_plane_at_right_angles_to": "c", "direction_is_clear_of_the_known_error": false, "spin_magnetisation_T": 0.36, "orbital_moments_μB": {"spins along c": {"Cr": -0.028, "V": -0.005}, "spins along a": {"Cr": -0.027, "V": -0.005}}}, "structure": {"cell": {"a": 4.633, "c": 9.026}, "sites": [["Cr", "2a", 0, 0, 0], ["Zr", "2a", 0, 0, 0.3293], ["V", "2a", 0, 0, 0.6629], ["O", "4c", 0.1824, 0.1824, 0.8293], ["O", "4c", 0.1965, 0.1965, 0.5198], ["O", "4c", 0.2086, 0.2086, 0.1618]], "relaxed_in": "r²SCAN+U (U = 1 eV on Cr and 1 eV on V)", "starting_structure": "a calculated one from the Alexandria database"}, "ground_state": {"method": "r²SCAN+U", "program": "dft", "energy_above_hull_meV_per_atom": 104, "magnetic_order": "ferromagnetic"}, "notes_on_the_results": {"notes": ["These values may be far off, even in sign, since it is an insulator whose V has 0 of one spin's d orbitals, and none of the other's, over 80% full.", "Spin–orbit coupling is added to the collinear state by second variation. In r²SCAN the spin moments within atomic spheres are Cr 2.28, V 0.22, O2 −0.03 μB. This calculation leaves out the U, so its moments and gap differ from the ground state's. Without spin–orbit coupling, and on a rough k-mesh, the gap is about 0.6 eV.", "The spins come out lying in the plane at right angles to c. Along c they cost 0.0115 meV per magnetic atom more, so K = −0.0190 MJ/m³, to within about 0.0144 from the k-points and their smearing. K is too near its error, so which direction is easier isn't settled.", "In meV per magnetic atom, the energy along a less that along c is made of −0.0117 from spin–orbit coupling in second variation and +0.0002 from the dipolar fields of every atom's moment, an anion's too (without a sample's shape). Half the change in each element's spin–orbit energy is Cr −0.0198, Zr +0.0077, V +0.0042, O −0.0033. That splits what two elements cause together equally between them, and would add up to the first part if second order were exact.", "The anisotropy field 2|K|/M would be 0.132 T, but no field, magnetic hardness or energy product is given as a value, since K's sign isn't settled."]}, "run_times": {"this_property": ["r²SCAN single point with force-theorem magnetic anisotropy (18 atoms, 72 k-points, spin-polarised): 1.7 min on 4 vCPUs (AMD EPYC).", "r²SCAN single point with force-theorem magnetic anisotropy (18 atoms, 72 k-points, 576-point k-mesh for the non-self-consistent bands, spin-polarised): 81 s on 16 vCPUs (AMD EPYC).", "pymatgen, Ewald sums of magnetic dipoles: 1 s on 4 vCPUs (AMD EPYC).", "Together these used 29 vCPU-minutes."]}}